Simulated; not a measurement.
{"formula": "ZnO", "space_group": "F-43m", "property": "point defect", "of": {"defect": "Cl on O's site"}, "method": {"name": "HSE06 supercell at one k-point, with the atoms held where r²SCAN left them after a search in PBEsol, and corrected for its size", "program": "VASP 6.6.1, with our DFT code for the band gap and the permittivities, and pydefect 0.10.1 for the correction", "known_error": "Twenty donors' levels were 0.13 eV from measured ones on average, but the eight deeper than 0.1 eV were 0.3 off and the worst 1.2."}, "notes": ["Charges from +1 to −1 were calculated, in a supercell of 54 atoms whose images lie 9.7 Å apart. There, at one mean-value k-point, away from Γ, VASP relaxed seven defect structures with PBEsol, and then, with r²SCAN, the best at each charge that the defect held. A relaxation stops, often at its first step in the second functional, once it is predicted to gain under 4 meV more in the first or 8 meV in the second, and that gain is counted. One that runs out of steps may have up to 50 meV left. The size correction (after Kumagai and Oba) uses a static permittivity of 9.3.", "Only the nearest neighbours are listed, so longer bonds may be left out.", "The remaining notes are on the crystal's structure and ground state.", "A real form can lie above another if it is made at high pressure or temperature. DFT can also misrank two forms, as r²SCAN puts rutile above anatase, and hcp Co above bcc.", "The gap of an oxide of Zn, Cd, In or tetravalent Sn in r²SCAN is often half the real one."], "caution": "Some of these results are doubtful; see the notes after them.", "values": {"host_band_gap_eV": 2.4, "stable_charges": [1, 0], "further_charges_may_be_stable": true, "transition_levels": [{"charges": "+1/0", "above_valence_band_eV": 2.37, "below_conduction_band_eV": 0.03, "kind": "shallow donor"}]}, "structure": {"cell": {"a": 4.553}, "sites": [["Zn", "4a", 0, 0, 0], ["O", "4c", 0.25, 0.25, 0.25]], "relaxed_in": "r²SCAN", "starting_structure": "a calculated one from the Materials Project"}, "ground_state": {"method": "r²SCAN", "program": "our DFT code", "energy_above_hull_meV_per_atom": 9, "magnetic_order": "none"}, "notes_on_the_results": {"notes": ["VASP then ran HSE06 on two of the defect's structures and on the perfect cell, with the atoms held. Those are the states that were stable in r²SCAN or might become so, and the hybrid hasn't tested any other charge. The valence-band top is the perfect cell's highest level, moved by r²SCAN's step from its k-point to the true top, and the gap of 2.4 eV is HSE06's by our DFT code.", "As the Fermi level rises through the gap, the defect's charge goes from +1 to 0. (+1/0) is shallow: no deeper state of its electron was found, and a hydrogen-like model with a calculated band mass of 0.19 free-electron masses binds it by roughly 0.031 eV. No negative state was found to be stable in the gap.", "Counting from the valence-band top, the study from r²SCAN's energies, in the same gap, has (+1/0) shallow, about 0.031 eV from the conduction-band bottom by a hydrogen-like model.", "At a charge of +1, it has 4 Zn at 2.33 Å, where O had 4 Zn at 1.97 Å.", "In HSE06 some of the charge is in a band at a charge of 0, so that state is left out.", "At a charge of −1 the extra electrons spread widely from each of the search's usual starting structures that settled in PBEsol, whose conduction band lies too low. So three distorted starting structures were relaxed again at a k-point where that band lies 0.97 eV higher. None gave a settled structure with those electrons localised in the gap. A DX centre isn't ruled out.", "These further numbers aren't settled. A state at a charge of 0 isn't counted, since some of the charge is in a band. If it is counted, then by HSE06's own states, at +1 and 0, (+1/0) lies 0.84 eV inside the conduction band. The energy of so spread an electron depends on the cell. At its one k-point, the perfect crystal's lowest empty level lies 1.24 eV above the conduction-band bottom, and the electron gains up to 0.21 eV by exchange with itself.", "A shallow level's depth isn't the hybrid's own, since the model takes its mass and permittivity from the study in r²SCAN. HSE06 often makes so wide a gap too narrow, by a few tenths of an eV or, in the widest, by over 2 eV, so levels may lie further from one edge or both than is given, and one just inside the true gap may be missed.", "The remaining notes are on the crystal's structure and ground state.", "The crystal lies 9 meV per atom above another structure of this formula, a measured one (COD 2300450) in space group P6_3mc."]}, "run_times": {"this_property": ["Our DFT code, r²SCAN single point (2 atoms, 7×7×7 k-mesh): 4 s on 4 vCPUs (AMD EPYC).", "Our DFT code, HSE06 single point (2 atoms, 9×9×9 k-mesh): 6 s on 16 vCPUs (AMD EPYC).", "Our DFT code, r²SCAN single point with band energies (2 atoms, 9×9×9 k-mesh, bands at 4 k-points): 6 s on 4 vCPUs (Intel Xeon).", "Our DFT code, r²SCAN DFPT Γ-point phonons, permittivity and Born charges with their ground state (2 atoms, 10×10×10 k-mesh, further k-points of its own for the field's response): 13 s on 4 vCPUs (AMD EPYC).", "pydefect, finite-size charge corrections, 7 runs: 1 to 3 s each on 4 vCPUs (AMD EPYC), summing to 15 s.", "Its runs, timed or not, include those on the perfect crystal, and the semilocal search for the defect's structures."]}}